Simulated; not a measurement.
{"formula": "LaMg3As3", "space_group": "P6_3/mmc", "property": "infrared spectrum", "method": {"name": "r²SCAN+rVV10, from the harmonic vibrations at Γ and the Born charges, with the response to a field in r²SCAN", "program": "dft", "known_error": "In our tests of r²SCAN on 200 measured infrared and Raman lines of 41 crystals, half of the frequencies were within 1.6% and nine in ten within 7%, soft ones worst, but no intensity was compared with a measurement."}, "notes": ["By symmetry, the optical modes are 2A1g + 2E1g + 4E2g, seen in Raman spectra alone; 4A2u + 4E1u, seen in infrared spectra alone; and 4B1g + 3B2u + 3E2u, seen in neither.", "Only a few kinds of bond are examined in naming a mode's motion, so it may also stretch others.", "The lines are at their harmonic, transverse frequencies, and a negative one is imaginary. Stability away from Γ wasn't calculated. Intensities are areas, averaged over directions and for a mole of the formula as it's written. A relative one has the largest as 100, and is null where symmetry forbids the line. Brackets give the direction of the field that is absorbed. Only the main shares of the kinetic energy are given."], "caution": "The crystal's structure or ground state is in some doubt; see the notes after the results.", "values": {"infrared_active_lines": 8, "strongest_line_cm-1": null, "as_calculated_for_the_unstable_structure": {"strongest_line_cm-1": 216, "its_intensity_km_per_mol": 1156, "total_intensity_km_per_mol": 2923, "highest_polar_longitudinal_frequency_cm-1": 360, "lines": [{"frequency_cm-1": -44, "symmetry": "A2u (∥ c)", "relative_intensity": 26, "raman_active": false, "kinetic_energy": "Mg 86%"}, {"frequency_cm-1": 33, "symmetry": "E2u", "relative_intensity": null, "raman_active": false, "kinetic_energy": "La 48%, As 41%"}, {"frequency_cm-1": 42, "symmetry": "E2g", "relative_intensity": null, "raman_active": true, "kinetic_energy": "As 77%, Mg 23%"}, {"frequency_cm-1": 50, "symmetry": "E1u (⊥ c)", "relative_intensity": 0, "raman_active": false, "kinetic_energy": "As 68%, Mg 19%"}, {"frequency_cm-1": 63, "symmetry": "B1g", "relative_intensity": null, "raman_active": false, "kinetic_energy": "Mg 88%"}, {"frequency_cm-1": 66, "symmetry": "B2u", "relative_intensity": null, "raman_active": false, "kinetic_energy": "La 50%, As 46%"}, {"frequency_cm-1": 95, "symmetry": "E2g", "relative_intensity": null, "raman_active": true, "kinetic_energy": "As 68%, Mg 32%"}, {"frequency_cm-1": 100, "symmetry": "E1g", "relative_intensity": null, "raman_active": true, "kinetic_energy": "As 70%, Mg 30%"}, {"frequency_cm-1": 101, "symmetry": "B1g", "relative_intensity": null, "raman_active": false, "kinetic_energy": "As 68%, Mg 32%"}, {"frequency_cm-1": 112, "symmetry": "E1u (⊥ c)", "relative_intensity": 26, "raman_active": false, "kinetic_energy": "La 55%, As 30%, Mg 15%"}, {"frequency_cm-1": 114, "symmetry": "E2u", "relative_intensity": null, "raman_active": false, "kinetic_energy": "La 51%, As 34%"}, {"frequency_cm-1": 142, "symmetry": "A1g", "relative_intensity": null, "raman_active": true, "kinetic_energy": "As 96%"}, {"frequency_cm-1": 143, "symmetry": "A2u (∥ c)", "relative_intensity": 4, "raman_active": false, "kinetic_energy": "As 47%, La 45%"}, {"frequency_cm-1": 169, "symmetry": "A2u (∥ c)", "relative_intensity": 14, "raman_active": false, "kinetic_energy": "As 63%, La 21%, Mg 16%"}, {"frequency_cm-1": 170, "symmetry": "B1g", "relative_intensity": null, "raman_active": false, "kinetic_energy": "As 94%"}, {"frequency_cm-1": 183, "symmetry": "B2u", "relative_intensity": null, "raman_active": false, "kinetic_energy": "As 50%, La 49%"}, {"frequency_cm-1": 216, "symmetry": "E1u (⊥ c)", "relative_intensity": 100, "raman_active": false, "kinetic_energy": "Mg 72%, As 28%", "motion": "stretches Mg–As"}, {"frequency_cm-1": 219, "symmetry": "E2u", "relative_intensity": null, "raman_active": false, "kinetic_energy": "Mg 74%, As 25%", "motion": "stretches Mg–As"}, {"frequency_cm-1": 220, "symmetry": "E2g", "relative_intensity": null, "raman_active": true, "kinetic_energy": "Mg 68%, As 32%", "motion": "stretches Mg–As"}, {"frequency_cm-1": 223, "symmetry": "E1g", "relative_intensity": null, "raman_active": true, "kinetic_energy": "Mg 70%, As 30%", "motion": "stretches Mg–As"}, {"frequency_cm-1": 316, "symmetry": "A1g", "relative_intensity": null, "raman_active": true, "kinetic_energy": "Mg 96%", "motion": "stretches Mg–As"}, {"frequency_cm-1": 318, "symmetry": "B2u", "relative_intensity": null, "raman_active": false, "kinetic_energy": "Mg 96%", "motion": "stretches Mg–As"}, {"frequency_cm-1": 327, "symmetry": "A2u (∥ c)", "relative_intensity": 50, "raman_active": false, "kinetic_energy": "Mg 73%, As 25%", "motion": "stretches Mg–As"}, {"frequency_cm-1": 345, "symmetry": "E1u (⊥ c)", "relative_intensity": 31, "raman_active": false, "kinetic_energy": "Mg 77%, As 23%", "motion": "stretches Mg–As"}, {"frequency_cm-1": 345, "symmetry": "E2g", "relative_intensity": null, "raman_active": true, "kinetic_energy": "Mg 77%, As 23%", "motion": "stretches Mg–As"}, {"frequency_cm-1": 358, "symmetry": "B1g", "relative_intensity": null, "raman_active": false, "kinetic_energy": "Mg 74%, As 26%", "motion": "stretches Mg–As"}]}}, "structure": {"cell": {"a": 4.36, "c": 21.48}, "sites": [["La", "2a", 0, 0, 0], ["Mg", "2c", "1/3", "2/3", 0.25], ["Mg", "4f", "1/3", "2/3", 0.6314], ["As", "2d", "1/3", "2/3", 0.75], ["As", "4f", "1/3", "2/3", 0.083]], "relaxed_in": "r²SCAN+rVV10", "starting_structure": "a calculated one, made by putting other elements into a structure from the Materials Project or the Crystallography Open Database and relaxing it with the learned potential PET-OMat"}, "ground_state": {"method": "r²SCAN+rVV10", "program": "dft", "energy_above_hull_meV_per_atom": 19, "magnetic_order": "none"}, "notes_on_the_results": {"notes": ["No line or strength counts as a value, since the structure is unstable.", "The Born charges, as means over directions and each element's atoms, are 3.71 for La, 1.94 for Mg and −3.18 for As. A line's dipole needn't follow from the mean Born charges, since their principal values run from 2.57 to 4.27 for La, from 1.71 to 2.50 for Mg and from −3.70 to −2.14 for As.", "An imaginary frequency means that in r²SCAN+rVV10 the crystal would distort along that vibration. Moving the atoms along the vibration at 44i cm⁻¹ would lower the space group to P6_3mc.", "The remaining notes are on the crystal's structure and ground state.", "At its size, the gap in r²SCAN+rVV10 is typically 20 to 40% too narrow, by our tests, and can be under half the real one."]}, "run_times": {"this_property": ["r²SCAN+rVV10 finite-difference Γ-point phonons with their ground state (14 atoms, 72 k-points): 1.8 min on 16 vCPUs (Intel Xeon).", "r²SCAN DFPT permittivity and Born charges with their ground state (14 atoms, 72 k-points, 200-point k-mesh for the density and further k-points of its own for the field's response): 7.1 min on 4 vCPUs (Intel Xeon).", "Together these used 58 vCPU-minutes."]}}